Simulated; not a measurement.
{"formula": "La2Sn2O7", "space_group": "Fd-3m", "property": "electric field gradients and quadrupole couplings", "method": {"name": "r²SCAN", "program": "dft", "known_error": "In our tests on 74 crystals, 83 quadrupole couplings of various elements lay typically 10% from the measured ones, and within 25% four times in five, though small ones can be far off."}, "notes": ["The gradients are for atoms at rest. Vzz is the tensor's principal value of largest size. A coupling is the size of eQVzz/h, for the isotope's tabulated quadrupole moment Q (Stone, IAEA, INDC(NDS)-0833, 2021). A site's number counts its element's sites in the structure's order.", "Spin–orbit coupling is left out, which can move the gradients at and beside Sn. In our tests it moved some heavy elements' by next to nothing, and Bi's in Bi₂Se₃ by over half.", "The remaining notes are on the crystal's structure and ground state.", "The gap in r²SCAN is typically 20 to 30% too narrow, by our tests."], "caution": "Some of these results are doubtful; see the notes after them.", "values": {"sites": {"La": {"Vzz_1e21_V_per_m2": -14.8, "asymmetry": 0.0, "Vzz_axis": "along ⟨111⟩ (towards a neighbouring O)", "isotope": "139La", "quadrupole_coupling_size_MHz": 73.8, "highest_NQR_line_MHz": 15.8}, "Sn": {"Vzz_1e21_V_per_m2": 5.39, "asymmetry": 0.0}, "O1": {"Vzz_1e21_V_per_m2": 0.0}, "O2": {"Vzz_1e21_V_per_m2": -5.64, "asymmetry": 0.93, "isotope": "17O", "quadrupole_coupling_size_MHz": 3.49, "highest_NQR_line_MHz": 0.934}}}, "structure": {"origin_choice": 2, "cell": {"a": 10.728}, "sites": [["La", "16c", 0, 0, 0], ["Sn", "16d", 0.5, 0.5, 0.5], ["O", "8a", 0.125, 0.125, 0.125], ["O", "48f", 0.4201, 0.125, 0.125]], "relaxed_in": "r²SCAN", "starting_structure": "a calculated one from the Materials Project"}, "measured": ["The measured quadrupole coupling of its La atoms is about 79 MHz, for ¹³⁹La, by wideline NMR, on a powder (Fernandes et al., 2018).", "The measured quadrupole coupling of its O atoms is 3.3 MHz, for ¹⁷O, at the site where it is larger, at room temperature, by magic-angle-spinning NMR, on a powder (Fernandes et al., 2018)."], "ground_state": {"method": "r²SCAN", "program": "dft", "energy_above_hull_meV_per_atom": 0, "magnetic_order": "none"}, "notes_on_the_results": {"notes": ["Where the asymmetry is near 1, Vzz's sign and axis say little."]}, "run_times": {"this_property": ["r²SCAN single point with electric field gradients (22 atoms, 5×5×5 k-mesh): 6 s on 4 vCPUs (AMD EPYC)."]}}